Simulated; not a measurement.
{"formula": "MnPtSb", "space_group": "F-43m", "property": "magnetic ground state among collinear orders", "method": {"name": "r²SCAN", "program": "dft", "known_error": "On metals of V to Ni other than oxides and halides in our tests, it told rightly whether a magnet has a net moment or is an antiferromagnet in 82 of 96, made strong magnets' net moments 14% too large on average, and gave moments to 13 of 22 that have no magnetic order."}, "notes": ["The moments are spins alone, and a site's is that within a sphere whose radius is about 0.4 of its atom's shortest bond.", "The values with spin–orbit coupling rest on a further run, with no atom moved and the spins started along c. All the others leave it out.", "The polarisation is averaged over about 0.1 eV.", "Moments that are too large can reverse the polarisation's sign, as they do in iron.", "In our tests r²SCAN made most magnetic metals' net moments too large, a few by over half. A weak moment can be several times too large, and even a large one may not be real.", "r²SCAN's large moments on Mn made several metals' volumes over 5% too large in our tests."], "caution": "Some of these results are doubtful; see the notes after them.", "values": {"magnetic_order": "ferromagnetic", "kind_of_order_is_decided_in_this_method": true, "net_moment_μB_per_formula_unit": 4.16, "magnetisation_T": 0.81, "site_moments_μB": {"Mn": 4.12, "Pt": 0.09, "Sb": -0.08}, "spin_polarisation_at_fermi_level_percent": 43, "with_spin_orbit": {"sizes_of_spin_moments_μB": {"Mn": 4.11}, "net_spin_moment_μB_per_formula_unit": 4.15}, "without_it_on_the_same_k_points": {"sizes_of_spin_moments_μB": {"Mn": 4.12}, "net_spin_moment_μB_per_formula_unit": 4.15}, "list_of_orders": [{"order": "parallel spins", "energy_meV_per_magnetic_atom": 0}, {"order": "spins opposed in 1/4 of the Mn–Mn pairs at 4.39 Å and half at 6.21 Å", "energy_meV_per_magnetic_atom": 58}, {"order": "spins opposed in 2/3 of the Mn–Mn pairs at 4.39 Å and none at 6.21 Å", "energy_meV_per_magnetic_atom": 130}, {"order": "spins opposed in 2/3 of the Mn–Mn pairs at 4.39 Å and 1/3 at 6.21 Å", "energy_meV_per_magnetic_atom": 134}]}, "measured": ["The measured magnetic order is ferromagnetic, by SQUID magnetometry, on a single crystal (Singh et al., Advanced Science, 2024).", "The measured net moment is 4.12 μB per formula unit, at 2 K, by SQUID magnetometry, on a single crystal (Singh et al., Advanced Science, 2024).", "The measured ordered moment of its Mn atoms is 4.02 μB, the spin part alone, by x-ray magnetic circular dichroism (quoted by Galanakis and Dederichs, arXiv:cond-mat/0408068, 2004).", "A real order can be non-collinear, or repeat over a longer distance than any of the few arrangements that are calculated.", "A measured moment includes the orbital part, which a calculation without spin–orbit coupling leaves out.", "A calculated moment is only the spin within a sphere around the atom.", "Measured: ordered moment 4.02 μB (for Mn, XMCD sum rules).", "Measured: saturation magnetisation 0.691 T (bulk value, approximate).", "Measured: saturation moment per atom 1.32 μB (C1b).", "Measured: saturation moment per atom 1.33 μB (C1_b half-Heusler).", "Measured: saturation moment per atom 1.38 μB (C1b)."], "structure": {"cell": {"a": 6.213}, "sites": [["Mn", "4a", 0, 0, 0], ["Pt", "4c", 0.25, 0.25, 0.25], ["Sb", "4b", 0.5, 0.5, 0.5]], "relaxed_in": "r²SCAN", "starting_structure": "a measured one from the Crystallography Open Database"}, "ground_state": {"method": "r²SCAN", "program": "dft", "energy_above_hull_meV_per_atom": 0}, "notes_on_the_results": {"notes": ["By their coarse meshes of k-points, the list's energies can be several meV off.", "Learned potentials relaxed some other structures of this formula and put them higher, and DFT didn't calculate them, so one may still be lower.", "This is the lowest state found from five collinear starts. The list's distances and energies, per Mn, are from rougher runs with fewer k-points, on the structure relaxed from parallel spins. With the two compared states relaxed and with the full k-points, the best other state of short period lies 125 meV per Mn higher. An order that turns over less often, as with two layers up and two down, lies closer to parallel spins, at +53 meV per Mn with the full k-points, but isn't counted as the best other state. The list leaves out further states, from +147 up."]}}